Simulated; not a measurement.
{"formula": "C14H8Mn2N2O10", "space_group": "P2_1/c", "property": "electric field gradients and quadrupole couplings", "method": {"name": "r²SCAN+rVV10", "program": "dft", "known_error": "In our tests on 74 crystals, none a known magnet or with a U, 83 quadrupole couplings lay typically 10% from the measured ones, but small ones can be far off, and in four salts with nearly degenerate d orbitals Fe's Mössbauer splittings were mostly 1.6 to 3 times too large."}, "notes": ["The gradients are for atoms at rest. Vzz is the tensor's principal value of largest size. A coupling is the size of eQVzz/h, for the isotope's tabulated quadrupole moment Q (Stone, IAEA, INDC(NDS)-0833, 2021). A site's number counts its element's sites in the structure's order.", "The gradients are those of the magnetic state, whose order, uneven filling of the orbitals or slight distortion can give a site a gradient or an asymmetry that the structure's symmetry forbids. Where it makes a site's atoms differ, the largest is given. An NQR line leaves out the hyperfine field of that order, which would split it.", "Our tests had no ²H, and no ¹⁴N in a molecule. Where water or a CH₃, NH₃ or NH₄ group turns, a measured coupling is an average, and can be far smaller.", "The remaining notes are on the crystal's structure and ground state.", "Without a U, the gap in r²SCAN+rVV10 of a compound with moments on an open d shell can be several times too narrow.", "r²SCAN+rVV10 can choose the wrong magnetic order, or give one to a crystal that really has none."], "caution": "Some of these results are doubtful; see the notes after them.", "values": {"sites": {"N": {"Vzz_1e21_V_per_m2": -7.86, "asymmetry": 0.29, "isotope": "14N", "quadrupole_coupling_size_MHz": 3.89, "highest_NQR_line_MHz": 3.2}, "H1": {"Vzz_1e21_V_per_m2": 3.68, "asymmetry": 0.09, "isotope": "2H", "quadrupole_coupling_size_MHz": 0.254, "highest_NQR_line_MHz": 0.196}, "H2": {"Vzz_1e21_V_per_m2": 2.37, "asymmetry": 0.16, "isotope": "2H", "quadrupole_coupling_size_MHz": 0.164, "highest_NQR_line_MHz": 0.13}, "H3": {"Vzz_1e21_V_per_m2": 2.88, "asymmetry": 0.05, "isotope": "2H", "quadrupole_coupling_size_MHz": 0.199, "highest_NQR_line_MHz": 0.152}, "H4": {"Vzz_1e21_V_per_m2": 2.89, "asymmetry": 0.05, "isotope": "2H", "quadrupole_coupling_size_MHz": 0.2, "highest_NQR_line_MHz": 0.152}, "Mn": {"Vzz_1e21_V_per_m2": 2.64, "asymmetry": 0.95, "Vzz_axis": "at 66° to its shortest bond (to O)", "isotope": "55Mn", "quadrupole_coupling_size_MHz": 21.1, "highest_NQR_line_MHz": 5.62}, "C1": {"Vzz_1e21_V_per_m2": 3.6, "asymmetry": 0.25}, "C2": {"Vzz_1e21_V_per_m2": 2.82, "asymmetry": 0.64}, "C3": {"Vzz_1e21_V_per_m2": 3.48, "asymmetry": 0.3}, "C4": {"Vzz_1e21_V_per_m2": 2.7, "asymmetry": 0.68}, "C5": {"Vzz_1e21_V_per_m2": 3.11, "asymmetry": 0.05}, "C6": {"Vzz_1e21_V_per_m2": 3.23, "asymmetry": 0.12}, "C7": {"Vzz_1e21_V_per_m2": 3.23, "asymmetry": 0.33}, "O1": {"Vzz_1e21_V_per_m2": -12.4, "asymmetry": 0.46, "isotope": "17O", "quadrupole_coupling_size_MHz": 7.66, "highest_NQR_line_MHz": 2.21}, "O2": {"Vzz_1e21_V_per_m2": -11.1, "asymmetry": 0.96, "isotope": "17O", "quadrupole_coupling_size_MHz": 6.89, "highest_NQR_line_MHz": 1.83}, "O3": {"Vzz_1e21_V_per_m2": -11.0, "asymmetry": 0.88, "isotope": "17O", "quadrupole_coupling_size_MHz": 6.84, "highest_NQR_line_MHz": 1.84}, "O4": {"Vzz_1e21_V_per_m2": -11.6, "asymmetry": 0.75, "isotope": "17O", "quadrupole_coupling_size_MHz": 7.19, "highest_NQR_line_MHz": 1.98}, "O5": {"Vzz_1e21_V_per_m2": -12.7, "asymmetry": 0.43, "isotope": "17O", "quadrupole_coupling_size_MHz": 7.85, "highest_NQR_line_MHz": 2.28}}}, "structure": {"cell": {"a": 11.288, "b": 5.271, "c": 14.811, "beta": 122.63}, "sites": [["N", "4e", 0.2103, 0.1668, 0.244], ["H", "4e", 0.1326, 0.2451, 0.4691], ["H", "4e", 0.2162, 0.0225, 0.5599], ["H", "4e", 0.363, 0.1576, 0.9995], ["H", "4e", 0.4716, 0.7537, 0.8548], ["Mn", "4e", 0.015, 0.2343, 0.5902], ["C", "4e", 0.1277, 0.0155, 0.811], ["C", "4e", 0.2366, 0.2095, 0.8312], ["C", "4e", 0.2447, 0.6727, 0.6539], ["C", "4e", 0.2935, 0.5257, 0.7552], ["C", "4e", 0.3495, 0.2325, 0.4329], ["C", "4e", 0.4095, 0.5961, 0.8537], ["C", "4e", 0.44, 0.0347, 0.4462], ["O", "4e", 0.0434, 0.5503, 0.2162], ["O", "4e", 0.1224, 0.101, 0.5057], ["O", "4e", 0.1234, 0.6112, 0.5757], ["O", "4e", 0.1307, 0.5572, 0.3936], ["O", "4e", 0.322, 0.6561, 0.1551]], "relaxed_in": "r²SCAN+rVV10", "starting_structure": "a measured one from the Crystallography Open Database"}, "ground_state": {"method": "r²SCAN+rVV10", "program": "dft", "energy_above_hull_meV_per_atom": 167, "magnetic_order": "antiferromagnetic"}, "notes_on_the_results": {"notes": ["By Löwdin's projections, Mn's d orbitals hold 5.22 electrons, and dxy + dx²−y² − (dxz + dyz)/2 − dz² is +0.01, with z along the axis of Vzz. These counts move charge from anions to cations, so they compare only between sites with like neighbours, and to about 0.03 electron. A positive imbalance makes Vzz more positive, but uneven p orbitals, which aren't counted, often outweigh it.", "Where the asymmetry is near 1, Vzz's sign and axis say little."]}, "run_times": {"this_property": ["r²SCAN+rVV10 single point with electric field gradients (72 atoms, 60 k-points, spin-polarised): 3.0 min on 16 vCPUs (AMD EPYC).", "r²SCAN+rVV10 single point (72 atoms, 60 k-points, spin-polarised): 4.8 min on 16 vCPUs (AMD EPYC).", "Together these used 2.1 vCPU-hours."]}}